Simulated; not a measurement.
{"material": "PtSeTe on HfNI", "family": "stacked monolayers of unlike semiconductors", "design": {"first": "HfNI", "second": "PtSeTe"}, "what": "The band offsets of one monolayer on another. The barrier for an electron is the second sheet's conduction edge less the first's, and for a hole the first's valence edge less the second's. Where a sheet's two faces are of different elements, the one named last faces the other sheet. A polar sheet's free structure may be given either way up. No sheet's stability was tested. Structures are Cartesian, in Å.", "method": "Each free sheet is relaxed in r²SCAN+rVV10 within its structure type, after a rough relaxation in PBEsol. Its band edges against the vacuum are HSE06's, with r²SCAN's shift by spin–orbit coupling. A slightly strained common cell, relaxed in r²SCAN+rVV10, adds the dipole that joining makes. It stands for a twisted or incommensurate stack, on which the spacing and binding depend. The sheets' mixing of states and screening of each other are left out, as are excitons, and an alloy is one ordered cell. All is in VASP, without spin polarisation.", "check_against_measurements": {"summary": "No barrier for electrons was scored against a measurement in this family. Five between dichalcogenides of Mo, W or Pt were missed by 0.07 eV on average (Baranowski 2017, Li 2021, Catanzaro 2023, Zhao 2024, Zhang 2025). The one that was found for another sheet, from MoS₂ into BN, is converted from two measurements for holes that disagree (Xing 2020, Huberich 2026), and the calculation is 1.3 eV under their mean. The barrier for holes failed its check, mostly through doubtful measurements that it missed by up to 2.8 eV, as from WSe₂ into SnS₂ (Zribi 2019). It was 0.4 to 0.5 eV too small into BN from three dichalcogenides (Ulstrup 2019, Sushko 2020, Magorrian 2022), and 0.4 too large from MoSe₂ into PbI₂ (Xiao 2020). From WS₂ into GaS it is 0.97 eV, against 0.58 for stoichiometric GaS and 0.92 for a sulphur-poor film (Lu 2021). The least change below is a guess from those misses. No binding energy was checked.", "properties": {"barrier for electrons": {"bar": "unchecked", "least_change_taken_as_resolved": "0.6 eV"}}, "failed": {"barrier for holes": "an error in a change of 1.12 eV, against a bar of 0.35 and 1.07 for predicting no change, mostly through three doubtful measurements among nine"}}, "caution": "Some of these results are doubtful; see the notes after them.", "first": {"name": "HfNI", "formula": "HfNI", "structure_type": "like β-ZrNCl", "edges_against_the_facing_vacuum_eV": {"r2SCAN": {"valence": -5.295, "conduction": -4.023}, "HSE06": {"valence": -5.589, "conduction": -3.805}, "HSE06_with_spin_orbit_shift": {"valence": -5.179, "conduction": -3.813}}, "edges_in_this_cell's_zone": ["Γ", "K"], "gap_eV": 1.367, "least_direct_gap_eV": 2.448, "vacuum_rise_from_far_to_facing_side_eV": 0.0, "before_relaxing": {"symbols": ["I", "Hf", "N", "N", "Hf", "I"], "cell": [[3.62, 0.0, 0.0], [-1.81, 3.135012, 0.0], [0.0, 0.0, 21.151908]], "positions": [[1.81, 1.045004, 7.0], [0.0, 0.0, 9.275954], [-0.0, 2.090008, 9.725954], [0.0, 0.0, 11.425954], [-0.0, 2.090008, 11.875954], [1.81, 1.045004, 14.151908]]}, "relaxed": {"symbols": ["I", "Hf", "N", "N", "Hf", "I"], "cell": [[3.686929, 0.0, 0.0], [-1.843465, 3.192975, 0.0], [0.0, 0.0, 20.91939]], "positions": [[1.843465, 1.064325, 7.0], [0.0, -0.0, 9.194117], [0.0, 2.12865, 9.592948], [0.0, -0.0, 11.326442], [0.0, 2.12865, 11.725273], [1.843465, 1.064325, 13.91939]]}}, "second": {"name": "PtSeTe", "formula": "PtTeSe", "structure_type": "octahedra, like CdI₂", "edges_against_the_facing_vacuum_eV": {"r2SCAN": {"valence": -4.976, "conduction": -3.849}, "HSE06": {"valence": -5.115, "conduction": -3.682}, "HSE06_with_spin_orbit_shift": {"valence": -4.844, "conduction": -3.713}}, "edges_in_this_cell's_zone": ["Γ", "0.82 Å⁻¹ from Γ"], "gap_eV": 1.131, "least_direct_gap_eV": 1.656, "vacuum_rise_from_far_to_facing_side_eV": -0.883, "before_relaxing": {"symbols": ["Se", "Pt", "Te"], "cell": [[3.6608, 0.0, 0.0], [-1.8304, 3.170346, 0.0], [0.0, 0.0, 17.188142]], "positions": [[-0.0, 2.113564, 7.0], [0.0, 0.0, 8.444454], [1.8304, 1.056782, 10.188142]]}, "relaxed": {"symbols": ["Se", "Pt", "Te"], "cell": [[3.832608, 0.0, 0.0], [-1.916304, 3.319136, 0.0], [0.0, 0.0, 16.727501]], "positions": [[-0.0, 2.212757, 7.0], [-0.0, 0.0, 8.309944], [1.916304, 1.106379, 9.727501]]}}, "alignment": "type II, with electrons in HfNI and holes in PtSeTe, 0.93 eV apart", "barriers_from_first_into_second_eV": {"electron": 0.203, "hole": -0.438}, "stack": {"principal_strains": [[0.0199, 0.0199], [-0.0188, -0.0188]], "spacing_A": 3.88, "rigid_binding_meV_per_A2": 14.31, "rise_of_second_sheet_by_the_dipole_eV": 0.103, "before_relaxing": {"symbols": ["I", "Hf", "N", "N", "Hf", "I", "I", "Hf", "N", "N", "Hf", "I", "I", "Hf", "N", "N", "Hf", "I", "I", "Hf", "N", "N", "Hf", "I", "I", "Hf", "N", "N", "Hf", "I", "I", "Hf", "N", "N", "Hf", "I", "I", "Hf", "N", "N", "Hf", "I", "Se", "Pt", "Te", "Se", "Pt", "Te", "Se", "Pt", "Te", "Se", "Pt", "Te", "Se", "Pt", "Te", "Se", "Pt", "Te", "Se", "Pt", "Te"], "cell": [[9.94928, 0.0, 0.0], [4.974639, 8.616329, 0.0], [0.0, 0.0, 27.273891]], "positions": [[7.81729, 5.333917, 7.0], [8.527953, 7.385425, 9.194117], [9.949279, 5.744219, 9.592948], [8.527953, 7.385425, 11.326442], [9.949279, 5.744219, 11.725273], [7.81729, 5.333917, 13.91939], [11.370605, 4.103013, 7.0], [12.081268, 6.154521, 9.194117], [3.553313, 4.513315, 9.592948], [12.081268, 6.154521, 11.326442], [3.553313, 4.513315, 11.725273], [11.370605, 4.103013, 13.91939], [4.974639, 2.872109, 7.0], [5.685302, 4.923616, 9.194117], [7.106628, 3.282411, 9.592948], [5.685302, 4.923616, 11.326442], [7.106628, 3.282411, 11.725273], [4.974639, 2.872109, 13.91939], [8.527953, 1.641205, 7.0], [9.238617, 3.692712, 9.194117], [10.659942, 2.051507, 9.592948], [9.238617, 3.692712, 11.326442], [10.659942, 2.051507, 11.725273], [8.527953, 1.641205, 13.91939], [2.131988, 0.410301, 7.0], [2.842651, 2.461808, 9.194117], [4.263977, 0.820603, 9.592948], [2.842651, 2.461808, 11.326442], [4.263977, 0.820603, 11.725273], [2.131988, 0.410301, 13.91939], [10.659941, 7.795726, 7.0], [6.395966, 1.230904, 9.194117], [12.79193, 8.206027, 9.592948], [6.395966, 1.230904, 11.326442], [12.79193, 8.206027, 11.725273], [10.659941, 7.795726, 13.91939], [4.263976, 6.564822, 7.0], [0.0, 0.0, 9.194117], [6.395964, 6.975123, 9.592948], [0.0, 0.0, 11.326442], [6.395964, 6.975123, 11.725273], [4.263976, 6.564822, 13.91939], [12.391268, 5.503918, 20.273891], [11.680605, 7.555425, 18.963947], [10.259279, 5.914219, 17.54639], [8.837954, 4.273014, 20.273891], [8.127291, 6.324521, 18.963947], [6.705965, 4.683315, 17.54639], [1.731325, 1.811206, 20.273891], [10.969942, 3.862712, 18.963947], [9.548617, 2.221507, 17.54639], [5.284639, 3.04211, 20.273891], [4.573976, 5.093616, 18.963947], [3.152651, 3.452411, 17.54639], [8.127291, 0.580302, 20.273891], [7.416628, 2.631808, 18.963947], [5.995303, 0.990602, 17.54639], [9.548616, 7.965726, 20.273891], [3.863314, 1.400904, 18.963947], [7.416627, 8.376027, 17.54639], [5.995302, 6.734822, 20.273891], [0.31, 0.17, 18.963947], [13.812593, 7.145123, 17.54639]]}, "relaxed": {"symbols": ["I", "Hf", "N", "N", "Hf", "I", "I", "Hf", "N", "N", "Hf", "I", "I", "Hf", "N", "N", "Hf", "I", "I", "Hf", "N", "N", "Hf", "I", "I", "Hf", "N", "N", "Hf", "I", "I", "Hf", "N", "N", "Hf", "I", "I", "Hf", "N", "N", "Hf", "I", "Se", "Pt", "Te", "Se", "Pt", "Te", "Se", "Pt", "Te", "Se", "Pt", "Te", "Se", "Pt", "Te", "Se", "Pt", "Te", "Se", "Pt", "Te"], "cell": [[9.94928, 0.0, 0.0], [4.974639, 8.616329, 0.0], [0.0, 0.0, 27.524755]], "positions": [[7.817083, 5.334039, 7.000005], [8.528626, 7.3854, 9.171122], [9.948749, 5.743959, 9.556754], [8.528696, 7.386094, 11.277313], [9.949258, 5.744317, 11.660034], [7.824785, 5.339063, 13.83559], [11.370575, 4.102927, 7.000135], [12.080755, 6.154125, 9.17153], [3.553296, 4.514218, 9.556394], [12.079776, 6.154195, 11.278215], [3.553538, 4.512962, 11.658478], [11.367387, 4.102941, 13.844418], [4.974604, 2.872155, 7.000201], [5.685647, 4.923294, 9.170697], [7.107327, 3.282185, 9.556197], [5.686891, 4.921347, 11.276268], [7.106526, 3.28218, 11.658046], [4.976387, 2.872894, 13.843479], [8.528211, 1.641514, 7.000105], [9.238766, 3.693006, 9.171436], [10.660449, 2.051805, 9.556054], [9.239179, 3.691889, 11.278156], [10.659788, 2.051645, 11.657876], [8.52133, 1.636494, 13.832898], [2.132252, 0.410024, 7.000008], [2.842642, 2.462426, 9.171061], [4.263891, 0.820721, 9.556239], [2.843989, 2.463858, 11.27724], [4.26424, 0.821036, 11.657772], [2.127111, 0.418045, 13.822293], [10.660118, 7.795747, 7.000103], [6.395816, 1.230782, 9.170755], [12.79109, 8.205463, 9.556001], [6.394636, 1.231145, 11.27701], [12.791415, 8.206101, 11.657431], [10.660231, 7.793897, 13.842051], [4.263678, 6.565012, 7.0], [-0.000236, 0.000264, 9.170333], [6.396422, 6.975195, 9.555702], [-0.001617, 0.000267, 11.275229], [6.396126, 6.975043, 11.656337], [4.269185, 6.55781, 13.822064], [12.390751, 5.50575, 20.524038], [11.676063, 7.554973, 19.17773], [10.257418, 5.910997, 17.709181], [8.83933, 4.269504, 20.524755], [8.127923, 6.321184, 19.179895], [6.70279, 4.681139, 17.714262], [1.734642, 1.813223, 20.522982], [10.972039, 3.863766, 19.178445], [9.555805, 2.225378, 17.716254], [5.285552, 3.042219, 20.52007], [4.573242, 5.093815, 19.177865], [3.151653, 3.454505, 17.709248], [8.125231, 0.579943, 20.521792], [7.417168, 2.630538, 19.176054], [5.996554, 0.990752, 17.708076], [9.546032, 7.966437, 20.522641], [3.864598, 1.402725, 19.175197], [7.418868, 8.369836, 17.723194], [5.994838, 6.73411, 20.524131], [0.310559, 0.171302, 19.181493], [13.807875, 7.150278, 17.723304]]}}, "notes_on_the_results": {"warnings": ["One barrier is too near zero for this method to settle the type of alignment."]}, "run_times": ["r²SCAN+rVV10 relaxation of a free sheet in VASP, on 9×9 k-points (6 atoms): 476 s on 16 vCPUs (Intel Xeon).", "r²SCAN and HSE06 bands of a free sheet in VASP, on 12×12 k-points, 2 runs (3 to 6 atoms): 87 to 1,284 s each on 16 vCPUs (AMD EPYC, Intel Xeon).", "r²SCAN bands of a free sheet with spin–orbit coupling in VASP, on 24×24 k-points, 2 runs (3 to 6 atoms): 400 to 518 s each on 16 vCPUs (AMD EPYC).", "r²SCAN+rVV10 relaxation of a free sheet in VASP, on 8×8 k-points (3 atoms): 278 s on 16 vCPUs (AMD EPYC).", "r²SCAN+rVV10 search for the stack's spacing in VASP, on 3×3 k-points (63 atoms): 3,129 s on 16 vCPUs (Intel Xeon).", "r²SCAN+rVV10 relaxation of the stack in VASP, on 3×3 k-points (63 atoms): 7,161 s on 16 vCPUs (AMD EPYC).", "r²SCAN+rVV10 energy and dipole of the stack in VASP, on 3×3 k-points (63 atoms): 2,055 s on 16 vCPUs (AMD EPYC).", "r²SCAN+rVV10 energy and dipole of the stack's lower sheet in VASP, on 3×3 k-points (42 atoms): 1,049 s on 16 vCPUs (AMD EPYC).", "r²SCAN+rVV10 energy and dipole of the stack's upper sheet in VASP, on 3×3 k-points (21 atoms): 351 s on 16 vCPUs (AMD EPYC)."]}